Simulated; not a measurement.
{"formula": "C8H7CoN3OS2", "space_group": "P-1", "property": "effective masses", "method": {"name": "r²SCAN+rVV10 without spin–orbit coupling or phonons, as the bare bands' conductivity masses, averaged over each edge's carriers at 300 K", "program": "The DFT code and BoltzTraP2 26.3.1", "known_error": "We have no test on magnets or on bands as narrow as its electrons' and holes', whose masses depend strongly on the functional, and whose real carriers often hop as small polarons."}, "notes": ["A carrier's mass is the harmonic mean over directions.", "The distance to the next band is the least at one k-point, among the states within 0.1 eV of the edge.", "The moments are held in their order, which a real crystal may have lost at 300 K. Another order, even of nearly the same energy, can halve or double a heavy mass.", "Values are capped at 50 mₑ. A heavier mass is only rough, and the interpolation's noise can make it far too light.", "The remaining notes are on the crystal's structure and ground state.", "Without a U, the gap in r²SCAN+rVV10 of a compound with moments on an open d shell can be several times too narrow.", "r²SCAN+rVV10 can choose the wrong magnetic order, or give one to a crystal that really has none."], "caution": "Some of these results are doubtful; see the notes after them.", "values": {"electron_mass_mₑ": "over 50", "electron_masses_by_direction_mₑ": {"at 6° from [1−11]": "over 50", "at 18° from [11−1]": "over 50", "at 12° from [1−1−1]": "over 50"}, "electron_mass_within_layers_mₑ": "over 50", "electron_density_of_states_mass_mₑ": 20, "effective_density_of_conduction_states_at_300_K_per_cm3": 2.3e+21, "distance_to_the_next_conduction_band_of_its_spin_eV": 0.0, "hole_mass_mₑ": "over 50", "hole_masses_by_direction_mₑ": {"at 18° from [1−10]": 28, "at 14° from [110]": 49, "at 2° from the normal to the ab plane": "over 50"}, "hole_mass_within_layers_mₑ": 36, "hole_density_of_states_mass_mₑ": 11, "effective_density_of_valence_states_at_300_K_per_cm3": 9.7e+20, "distance_to_the_next_valence_band_of_its_spin_eV": 0.06}, "structure": {"cell": {"a": 7.673, "b": 8.238, "c": 10.302, "alpha": 61.61, "beta": 64.96, "gamma": 75.07}, "sites": [["Co", "2i", 0.1196, 0.1543, -0.0094], ["C", "2i", 0.0838, 0.7541, 0.3604], ["C", "2i", 0.1672, 0.5761, 0.8356], ["C", "2i", 0.1754, 0.6203, 0.4597], ["C", "2i", 0.2369, 0.6233, 0.1765], ["C", "2i", 0.2997, 0.4812, 0.4194], ["C", "2i", 0.3305, 0.4881, 0.2734], ["C", "2i", 0.3907, 0.3275, 0.5292], ["C", "2i", 0.4783, 0.0424, 0.1359], ["O", "2i", 0.0189, 0.8825, 0.1305], ["N", "2i", 0.1136, 0.7515, 0.2225], ["N", "2i", 0.1514, 0.4245, 0.8619], ["N", "2i", 0.3707, 0.0389, 0.8914], ["H", "2i", 0.0153, 0.1355, 0.6155], ["H", "2i", 0.1451, 0.6232, 0.5712], ["H", "2i", 0.253, 0.6361, 0.0626], ["H", "2i", 0.3826, 0.3581, 0.6235], ["H", "2i", 0.3171, 0.2007, 0.5855], ["H", "2i", 0.4264, 0.3852, 0.2346], ["H", "2i", 0.4595, 0.7051, 0.5338], ["S", "2i", 0.1914, 0.7855, 0.8008], ["S", "2i", 0.2683, 0.1562, 0.1726]], "relaxed_in": "r²SCAN+rVV10", "starting_structure": "a measured one from the Crystallography Open Database"}, "ground_state": {"method": "r²SCAN+rVV10", "program": "dft", "energy_above_hull_meV_per_atom": 324, "magnetic_order": "antiferromagnetic"}, "notes_on_the_results": {"notes": ["Electrons: 140 mₑ at 6° from [1−11], 250 at 18° from [11−1] and 1900 at 12° from [1−1−1], with a harmonic mean of 250. Within the layers the mass runs from 180 mₑ at 14° from a to 690 along b, with a harmonic mean of 280. Their density-of-states mass, with all bands and valleys, is 20.3 mₑ. At the edge's own wavevector, the next band of its spin lies 0.01 eV higher. Among the states within 0.1 eV of the edge, that vertical distance falls to zero.", "Holes: 27.8 mₑ at 18° from [1−10], 49.3 at 14° from [110] and 640 at 2° from the normal to the ab plane, with a harmonic mean of 52. Within the layers the mass runs from 27.8 mₑ at 18° from [1−10] to 49.3 at 14° from [110], with a harmonic mean of 35.6. Their density-of-states mass, with all bands and valleys, is 11.4 mₑ. At the edge's own wavevector, the next band of its spin lies 0.17 eV lower. Among the states within 0.1 eV of the edge, that vertical distance falls to about 0.06 eV.", "The gap of these bands, 1.45 eV, is well under HSE06's, 3.50, but HSE06 can overstate the gaps of such compounds, so either may be the nearer.", "The magnetic cell is twice as large as the crystal's primitive cell. That folds the bands, so the next band can be the same one, brought from another wavevector.", "A check of the slopes at some points suggests that the interpolation makes the holes about 12% too heavy.", "The remaining notes are on the crystal's structure and ground state.", "The crystal's relaxation moved far from the starting structure.", "Its volume ends 7% smaller and its cell's c ends 7% longer than in the measured structure from which it began. The calculation leaves out thermal and zero-point expansion."]}, "run_times": {"this_property": ["r²SCAN+rVV10 single point with band energies, 5 runs (88 atoms, 40 k-points, spin-polarised): from 55 s (bands at 1 k-point) to 8.2 min (bands at 320 k-points) on 16 vCPUs, summing to 22 min.", "BoltzTraP2, band interpolation and Boltzmann transport (88 atoms, 14 bands, 50 irreducible k-points): 4 s on 4 vCPUs (AMD EPYC).", "Together these used 5.9 vCPU-hours."]}}